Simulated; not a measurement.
{"formula": "Zr4BBr6", "space_group": "Pbam", "property": "electric field gradients and quadrupole couplings", "method": {"name": "r²SCAN+rVV10", "program": "dft", "known_error": "In our tests on 74 crystals, 83 quadrupole couplings of various elements lay typically 10% from the measured ones, and within 25% four times in five, though small ones can be far off."}, "notes": ["The gradients are for atoms at rest. Vzz is the tensor's principal value of largest size. A coupling is the size of eQVzz/h, for the isotope's tabulated quadrupole moment Q (Stone, IAEA, INDC(NDS)-0833, 2021). A site's number counts its element's sites in the structure's order."], "caution": "Some of these results are doubtful; see the notes after them.", "structure": {"cell": {"a": 12.323, "b": 12.844, "c": 3.646}, "sites": [["Zr", "4g", 0.1168, 0.1377, 0], ["Zr", "4h", 0.0978, 0.9238, 0.5], ["B", "2a", 0, 0, 0], ["Br", "4g", 0.2372, 0.8197, 0], ["Br", "4h", 0.0127, 0.2623, 0.5], ["Br", "4h", 0.2349, 0.5662, 0.5]], "relaxed_in": "r²SCAN+rVV10", "starting_structure": "a guess, made by putting other elements into another crystal's structure, and relaxing or resizing it with learned potentials"}, "values": {"sites": {"Zr1": {"Vzz_1e21_V_per_m2": -7.21, "asymmetry": 0.04, "isotope": "91Zr", "quadrupole_coupling_size_MHz": 30.7, "highest_NQR_line_MHz": 9.2}, "Zr2": {"Vzz_1e21_V_per_m2": 5.9, "asymmetry": 0.53, "isotope": "91Zr", "quadrupole_coupling_size_MHz": 25.1, "highest_NQR_line_MHz": 7.18}, "B": {"Vzz_1e21_V_per_m2": -0.25, "asymmetry": 0.96, "isotope": "11B", "quadrupole_coupling_size_MHz": 0.241, "highest_NQR_line_MHz": 0.138}, "Br1": {"Vzz_1e21_V_per_m2": 17.7, "asymmetry": 0.95, "Vzz_axis": "towards a neighbouring Zr", "isotope": "79Br", "quadrupole_coupling_size_MHz": 132, "highest_NQR_line_MHz": 75.5}, "Br2": {"Vzz_1e21_V_per_m2": 5.93, "asymmetry": 0.59, "Vzz_axis": "at 47° to its shortest bond (to Zr)", "isotope": "79Br", "quadrupole_coupling_size_MHz": 44.3, "highest_NQR_line_MHz": 23.4}, "Br3": {"Vzz_1e21_V_per_m2": 5.99, "asymmetry": 0.64, "Vzz_axis": "along a", "isotope": "79Br", "quadrupole_coupling_size_MHz": 44.7, "highest_NQR_line_MHz": 23.8}}}, "ground_state": {"method": "r²SCAN+rVV10", "program": "dft", "energy_above_hull_meV_per_atom": 0, "magnetic_order": "none"}, "notes_on_the_results": {"notes": ["By Löwdin's projections, Br1's p orbital along the axis of Vzz holds 1.72 electrons, and the two across it 1.87 each on average; Br2's p orbital along the axis of Vzz holds 1.73 electrons, and the two across it 1.76 each on average; Br3's p orbital along the axis of Vzz holds 1.73 electrons, and the two across it 1.76 each on average. These counts move charge from anions to cations, so they compare only between sites with like neighbours, and to about 0.03 electron. In our tests an imbalance of under 0.2 electron followed the gradient poorly.", "At Zr1, Zr2 and B, a coarser mesh of k-points may change the gradient by up to a quarter, or by 0.04 × 10²¹ V/m² where it is small.", "Where the asymmetry is near 1, Vzz's sign and axis say little."]}, "run_times": {"this_property": ["r²SCAN+rVV10 single point with electric field gradients, 2 runs (22 atoms): 26 s (162 k-points) and 41 s (336 k-points) on 16 vCPUs (Intel Xeon).", "r²SCAN+rVV10 single point (22 atoms, 162 k-points): 38 s on 16 vCPUs (Intel Xeon).", "Together these used 28 vCPU-minutes."]}}